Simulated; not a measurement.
{"formula": "MgBi2", "space_group": "Cmcm", "property": "orbital make-up of the electronic states", "method": {"name": "r²SCAN+rVV10, with Löwdin's projections of the states", "program": "our DFT code", "known_error": "In our tests on 61 crystals, our DFT code and VASP agreed within 0.05 eV on a centre and 1 point on a share nine times in ten, but another choice of orbitals often changes a share by 10 to 60% of itself, and typically moves a centre by 0.1 eV, or by 0.3 for an early metal's d and 0.7 for a metal's p."}, "notes": ["Our DFT code projects the states on free atoms' orbitals, made orthogonal by Löwdin's method, and our own script averages over energy, so counts and shares are approximate.", "A shell's centre is the mean energy of the middle 80% of its filled states, over all its element's atoms, and its marks are the means around their 10% and 90% points. Its count includes its share of the bonds, so a formally empty shell has one too.", "Energies are from the Fermi level, and states are counted down to −17 eV. A shell may have gaps between its marks, so its centre is a mean and needn't be a level. Weight in a distant band can pull a mark far out, and the centre too.", "Densities of states are of both spins, and are converged to about 5%, except beside narrow peaks and in dips. Those at the Fermi level are averaged over about 0.1 eV, so beside a steep edge they take in its tail.", "The rest of the states lies in shells that aren't named, such as most elements' outer s, or in no orbital, as between the atoms. Most metals' empty p shells aren't projected on, so their neighbours' counts and shares take in part of that weight.", "These states are calculated without spin–orbit coupling, which would split Bi 6p."], "caution": "The crystal's structure or ground state is in some doubt; see the notes after the results.", "structure": {"cell": {"a": 3.357, "b": 18.075, "c": 5.593}, "sites": [["Mg", "4c", 0, 0.2073, 0.25], ["Bi", "4c", 0, 0.5463, 0.25], ["Bi", "4c", 0, 0.8496, 0.25]], "relaxed_in": "r²SCAN+rVV10", "starting_structure": "a calculated one from the Materials Project"}, "values": {"filled_shells": {"Bi 6s": {"electrons_per_atom": 1.9, "centre_eV": -10.72, "lower_mark_eV": -12.2, "upper_mark_eV": -6.5}, "Bi 6p": {"electrons_per_atom": 3.5, "centre_eV": -2.4, "lower_mark_eV": -5.6, "upper_mark_eV": -0.4}}, "states_at_the_fermi_level_per_eV_per_atom": 0.52, "mean_states_per_eV_per_atom_in_ranges_from_the_fermi_level": {"−1.5 to 0 eV": 0.63, "−0.3 to 0 eV": 0.65, "0 to 0.3 eV": 0.39, "0 to 1.5 eV": 0.37}, "shares_at_the_fermi_level_percent": {"Bi 6p": 86, "Bi 6s": 3, "the rest": 10}, "states_at_the_fermi_level_per_eV_per_atom_of_its_element": {"Bi 6s": 0.025, "Bi 6p": 0.67}}, "ground_state": {"method": "r²SCAN+rVV10", "program": "our DFT code", "energy_above_hull_meV_per_atom": 153, "magnetic_order": "none"}, "notes_on_the_results": {"notes": ["Within 1.5 eV of the Fermi level the density of states, per eV and atom and averaged over about 0.1 eV, is highest (0.70) at −0.25 eV. Within 1.5 eV of the Fermi level it is lowest (0.29) at +0.40 eV.", "The remaining notes are on the crystal's structure and ground state.", "The crystal's strongest bonds, judged by their lengths, formed layers before its relaxation, and now form a three-dimensional network.", "Another structure of this formula, one from the Materials Project in space group C2/m, lies 42 meV per atom below the crystal."]}, "run_times": {"this_property": ["Our DFT code, r²SCAN+rVV10 single point with density of states (6 atoms, 847 k-points, 4,800-point k-mesh for the density of states): 48 s on 16 vCPUs (Intel Xeon)."]}}